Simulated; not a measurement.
{"formula": "NiOBr", "space_group": "P4/nmm", "property": "altermagnetism and spin splitting", "method": {"name": "r²SCAN+U+rVV10 (U = 2.4 eV on Ni)", "program": "dft", "known_error": "Its classing of a given order agreed with a second analysis for all 137 antiferromagnets in our tests, so it is as sure as the calculated order and structure."}, "notes": ["These values belong to the calculated collinear order, which may well not be the real one, and another order would have others.", "The remaining notes are on the crystal's structure and ground state.", "r²SCAN+U+rVV10 can choose the wrong magnetic order, or give one to a crystal that really has none."], "caution": "The crystal's structure or ground state is in some doubt; see the notes after the results.", "values": {"is_altermagnet": false, "largest_spin_moment_within_a_sphere_μB": 1.6}, "structure": {"origin_choice": 2, "cell": {"a": 2.883, "c": 10.805}, "sites": [["Ni", "2c", 0.25, 0.25, 0.1012], ["O", "2c", 0.25, 0.25, 0.9102], ["Br", "2c", 0.25, 0.25, 0.3457]], "relaxed_in": "r²SCAN+U+rVV10 (U = 2.4 eV on Ni)", "starting_structure": "a calculated one from the Alexandria database"}, "ground_state": {"method": "r²SCAN+U+rVV10", "program": "dft", "energy_above_hull_meV_per_atom": 165, "magnetic_order": "antiferromagnetic", "kind_of_order_is_decided_in_this_method": false}, "notes_on_the_results": {"notes": ["In the calculated order, spins are parallel out to 8.69 Å, and opposed in all of the Ni–Ni pairs at 8.86 Å and in none at 9.12 Å. The real crystal's pattern can be another.", "It isn't an altermagnet, since a translation takes one spin's atoms to the other's, which makes the two spins' bands the same at every k-point. None of the orders that were searched is one.", "The remaining notes are on the crystal's structure and ground state.", "The crystal's relaxation began in space group P2_1/m with 6 atoms in the primitive cell, and ended within 0.03 Å of the higher symmetry of space group P4/nmm.", "The magnetic order is undecided, since the lowest states are too close to rank with confidence.", "The crystal comes out as a metal with its U, which suits insulators: a U favours moments, and an order of charges or orbitals that would open a gap can be missed."]}}